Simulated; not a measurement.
{"material": "Hf0.5Zr0.5O2 with Lu on 6.25% of the cation sites and compensating vacancies on 1.56% of the O sites, as a (001) film at -2% biaxial strain", "series": ["Hf0.5Zr0.5O2 with 2 X on cation sites and 1 anion vacancy, in a cell of 32 formula units, as a (001) film at -2% strain: the element X changes", "Hf0.5Zr0.5O2 with 2 Lu on cation sites and 1 anion vacancy, in a cell of 32 formula units, as a (001) film: the strain changes", "Fluorite oxides with 2 Lu on cation sites and 1 anion vacancy, in a cell of 32 formula units, as a (001) film at -2% strain: the host changes"], "method": "Plane-wave PAW DFT in our DFT code, with static nuclei, in a neutral periodic cell of 32 formula units, Hf15Zr15Lu2O63. Structures were searched with the learned potential PET-MAD, which also proposed the steps, and relaxed on r²SCAN+rVV10's forces at the k-point (¼, ¼, ¼). Values in r²SCAN, PBEsol and LDA are each relaxed again in that functional, on its own lattice, and HSE06's are single points on the r²SCAN+rVV10 structures. Energies, gaps and charges are taken on four k-points that include Γ, after a search for lower electronic states, which also tries spin in the main method, and in the others if the gap is narrow. A gap is between the last filled and the first empty level there, a defect's included. The smooth cutoff is centred at 570 eV, or 510 eV in HSE06. The film is a bulk cell with no surfaces, whose plane is held at this strain from the same composition's stress-free polar phase (positive is tensile). It can stretch and shear out of that plane. The polar phase's long axis is a, its polar and spacer layers alternate along b, and its polar axis is c. Space groups are those of the pure oxides. The starting state was tested for a plateau by relaxing its atoms further, towards 0.001 eV/Å, and then its cell if they moved, and any fall of over 0.5 meV per formula unit was kept. The reversed states and any minimum on a route weren't tested so. The cations are in one fixed quasi-random arrangement. Coordinations are Hoppe's effective ones, with their weighted bond lengths. The dopants' and vacancies' sites aren't searched again in the reversed state, so it can differ in energy. Uniform reversal is a climbing elastic band on which the rows of anions along c are held in step, as is the ions' net shift along a and b. The atoms are otherwise free. A barrier is its top over the starting state. That top wasn't tested for a second unstable direction, so a lower way may lie beside it. The polarisation is half the charge that a reversal moves along c, by Berry phases. Those phases, and the images' and the reversed state's energies, are at (¼, ¼, ¼). The steepest slope is the field along c at which the band's own path would run downhill throughout. Nothing is relaxed in a field, so it only estimates the intrinsic coercive field. Real films switch by nuclei and moving walls, at lower fields. The free path holds no atoms, and its barrier depends on the cell's size. It was searched with PET-MAD, on which its way between the saddles rests. The other methods have only the saddle that is highest in the main one.", "known_errors": ["The checks against measurements give mean differences, for r²SCAN+rVV10 unless another method is named. Our marks were set beforehand. A value's is in brackets, and changes between compositions or stresses have to be within 50% of their size, with 80% going the right way.", "The polarisation by the tetragonal route, against spontaneous ones inferred from Y-doped HfO2 films: 12% off on 3 values (mark 20%). This met our marks.", "That polarisation, against √3 times the remanent one of (111) HfO2 films with Ce, Y or Zr: 2.1 times as large on 5 values (mark 20%); the changes are 46% off; 2 of 2 go the right way. This missed our marks. A remanent value counts only the part of a film that is polar and switches.", "The steepest slope of a uniform reversal's energy against its polarisation, on the route where it's least, against the coercive fields along c of (111) HfO2 films with Ce, Y or Zr: 7.7 times as large on 5 values (mark 50%). This missed our marks. Films switch by nuclei and moving walls.", "Barriers have no measured values. Other dopants weren't checked, nor the effects of vacancies or strain.", "VASP's r²SCAN+rVV10 differs by 4% on 22 barriers (of 74 meV per formula unit on average).", "In undoped crystals, on 24 barriers (of 106 meV per formula unit on average), the differences from the RPA are 5% for r²SCAN+rVV10, 7% for r²SCAN, 5% for PBEsol, 9% for LDA and 12% for HSE06.", "The free path is searched twice, the second time harder, and the lower sound one is kept. ", "Our DFT code warns that the Berry phases' mesh is coarse, but 2×2×4 k-points changed 15 polarisations by 0.3% at most.", "Another quasi-random arrangement of the dopants changed 48 uniform barriers by 11% on average, and 37 meV per formula unit at most."], "doubts": ["Some of these results are doubtful; see the notes after them."], "starting_state": {"r²SCAN+rVV10": {"a_b_c_A": [5.15, 4.95, 5.155], "angles_deg": [89.7, 89.9, 90.0], "volume_per_cation_site_A3": 32.85, "by_element": {"Lu": {"coordination": 6.3, "bond_A": 2.198, "bader_charge_e": 2.2}, "Hf": {"coordination": 6.7, "bond_A": 2.115, "bader_charge_e": 2.72}, "Zr": {"coordination": 6.7, "bond_A": 2.127, "bader_charge_e": 2.68}, "O": {"coordination": 3.4, "bond_A": 2.122, "bader_charge_e": -1.36}}, "mean_anion_shifts_from_fluorite_A": {"tetragonal_along_a": 0.33, "polar_along_c": 0.285, "antipolar_along_c": 0.281}, "mean_stress_in_the_plane_GPa": -9.8}, "gap_eV": {"r²SCAN+rVV10": 3.77, "HSE06": 4.92}}, "uniform_reversal": {"by the tetragonal structure": {"motion": "The threefold oxygens go back through their fluorite sites, and the same layers end polar.", "barrier_meV_per_formula_unit": {"r²SCAN+rVV10": 45.1, "r²SCAN": 45.8, "PBEsol": 42.0, "LDA": 36.7, "HSE06": 42.1}, "polarisation_uC_per_cm2": {"r²SCAN+rVV10": 55.0, "r²SCAN": 53.7, "PBEsol": 55.4, "LDA": 56.4}, "steepest_slope_as_a_field_there_and_back_MV_per_cm": {"r²SCAN+rVV10": [10.8, 9.1], "r²SCAN": [10.9, 9.1], "PBEsol": [10.2, 8.5], "LDA": [9.2, 8.1]}, "reversed_state's_energy_meV_per_formula_unit": {"r²SCAN+rVV10": 12.2, "r²SCAN": 12.3, "PBEsol": 11.4, "LDA": 11.0}, "r²SCAN+rVV10": {"tetragonal_minimum": "yes", "anions'_mean_travel_against_the_cations_A": 0.563, "effective_charge_of_an_anion_over_that_travel_e": -2.03, "images": {"charge_switched_uC_per_cm2": [0.0, 6.7, 13.8, 21.3, 28.6, 40.9, 53.4, 65.7, 75.1, 82.6, 94.4, 103.0, 109.9], "energy_meV_per_formula_unit": [0.0, 7.0, 22.3, 35.7, 40.1, 30.5, 21.2, 30.0, 41.0, 44.8, 34.5, 18.9, 12.2], "largest_force_left_eV_per_A": 0.03}}, "top": {"r²SCAN+rVV10": {"a_b_c_A": [5.15, 4.95, 5.149], "angles_deg": [90.9, 90.2, 90.0], "volume_per_cation_site_A3": 32.81, "by_element": {"Lu": {"coordination": 6.8, "bond_A": 2.215, "bader_charge_e": 2.21}, "Hf": {"coordination": 6.5, "bond_A": 2.113, "bader_charge_e": 2.73}, "Zr": {"coordination": 6.6, "bond_A": 2.129, "bader_charge_e": 2.69}, "O": {"coordination": 3.4, "bond_A": 2.126, "bader_charge_e": -1.36}}, "mean_anion_shifts_from_fluorite_A": {"tetragonal_along_a": 0.264, "polar_along_c": -0.13, "antipolar_along_c": -0.105}, "mean_stress_in_the_plane_GPa": -9.8}, "gap_eV": {"r²SCAN+rVV10": 4.15, "HSE06": 5.36}}}, "with the layers changing roles": {"motion": "The spacer layers turn polar as the polar ones turn into spacers. Halfway is the Pbcn structure, or the tetragonal one where the antipolar shift vanishes.", "barrier_meV_per_formula_unit": {"r²SCAN+rVV10": 54.2, "r²SCAN": 54.4, "PBEsol": 50.5, "LDA": 46.0, "HSE06": 49.9}, "polarisation_uC_per_cm2": {"r²SCAN+rVV10": 55.0, "r²SCAN": 53.6, "PBEsol": 55.2, "LDA": 56.4}, "steepest_slope_as_a_field_there_and_back_MV_per_cm": {"r²SCAN+rVV10": [10.8, 9.7], "r²SCAN": [11.0, 9.5], "PBEsol": [10.4, 8.9], "LDA": [9.5, 8.3]}, "reversed_state's_energy_meV_per_formula_unit": {"r²SCAN+rVV10": 20.1, "r²SCAN": 19.9, "PBEsol": 20.2, "LDA": 21.1}, "antipolar_shift_near_halfway_A": {"r²SCAN+rVV10": 0.01, "r²SCAN": 0.01, "PBEsol": 0.0, "LDA": 0.0}, "r²SCAN+rVV10": {"anions'_mean_travel_against_the_cations_A": 0.563, "effective_charge_of_an_anion_over_that_travel_e": -2.04, "images": {"charge_switched_uC_per_cm2": [0.0, 9.5, 18.1, 26.3, 33.2, 39.2, 45.1, 52.6, 64.2, 74.2, 83.4, 98.4, 110.1], "energy_meV_per_formula_unit": [0.0, 12.6, 31.0, 41.1, 40.9, 36.2, 30.4, 25.9, 33.2, 47.7, 54.2, 36.7, 20.1], "largest_force_left_eV_per_A": 0.04}}, "top": {"r²SCAN+rVV10": {"a_b_c_A": [5.15, 4.95, 5.149], "angles_deg": [90.2, 90.5, 90.0], "volume_per_cation_site_A3": 32.81, "by_element": {"Lu": {"coordination": 6.7, "bond_A": 2.212, "bader_charge_e": 2.21}, "Hf": {"coordination": 6.5, "bond_A": 2.112, "bader_charge_e": 2.73}, "Zr": {"coordination": 6.6, "bond_A": 2.128, "bader_charge_e": 2.69}, "O": {"coordination": 3.3, "bond_A": 2.124, "bader_charge_e": -1.36}}, "mean_anion_shifts_from_fluorite_A": {"tetragonal_along_a": 0.267, "polar_along_c": -0.132, "antipolar_along_c": 0.118}, "mean_stress_in_the_plane_GPa": -10.2}, "gap_eV": {"r²SCAN+rVV10": 4.05, "HSE06": 5.22}}}, "across the cation planes": {"motion": "The threefold oxygens go on through a plane of cations, by the Pbcm structure. That moves charge the opposite way to the other two routes.", "barrier_meV_per_formula_unit": {"r²SCAN+rVV10": 135.5, "r²SCAN": 145.8, "PBEsol": 134.6, "LDA": 133.8, "HSE06": 158.6}, "polarisation_uC_per_cm2": {"r²SCAN+rVV10": 65.7, "r²SCAN": 66.5, "PBEsol": 65.8, "LDA": 66.7}, "steepest_slope_as_a_field_there_and_back_MV_per_cm": {"r²SCAN+rVV10": [19.6, 18.0], "r²SCAN": [20.0, 18.9], "PBEsol": [19.7, 18.7], "LDA": [21.0, 19.4]}, "reversed_state's_energy_meV_per_formula_unit": {"r²SCAN+rVV10": 2.5, "r²SCAN": 2.5, "PBEsol": 2.3, "LDA": 2.2}, "r²SCAN+rVV10": {"anions'_mean_travel_against_the_cations_A": 0.697, "effective_charge_of_an_anion_over_that_travel_e": -1.97, "images": {"charge_switched_uC_per_cm2": [0.0, 8.7, 21.6, 37.1, 54.8, 66.7, 82.3, 98.4, 112.7, 123.7, 131.5], "energy_meV_per_formula_unit": [0.0, 11.0, 56.0, 111.4, 135.1, 127.0, 123.2, 95.0, 44.9, 11.6, 2.5], "largest_force_left_eV_per_A": 0.08}}, "top": {"r²SCAN+rVV10": {"a_b_c_A": [5.15, 4.95, 5.113], "angles_deg": [89.8, 89.9, 90.0], "volume_per_cation_site_A3": 32.58, "by_element": {"Lu": {"coordination": 6.0, "bond_A": 2.197, "bader_charge_e": 2.19}, "Hf": {"coordination": 6.3, "bond_A": 2.108, "bader_charge_e": 2.71}, "Zr": {"coordination": 6.3, "bond_A": 2.123, "bader_charge_e": 2.67}, "O": {"coordination": 3.2, "bond_A": 2.11, "bader_charge_e": -1.35}}, "mean_anion_shifts_from_fluorite_A": {"tetragonal_along_a": 0.378, "polar_along_c": 0.574, "antipolar_along_c": 0.582}, "mean_stress_in_the_plane_GPa": -5.8}, "gap_eV": {"r²SCAN+rVV10": 3.48, "HSE06": 4.62}}}}, "easiest_uniform_route": {"r²SCAN+rVV10": "by the tetragonal structure", "r²SCAN": "by the tetragonal structure", "PBEsol": "by the tetragonal structure", "LDA": "by the tetragonal structure", "HSE06": "by the tetragonal structure"}, "lowest_free_path_found": {"search": "PET-MAD relaxed 14 paths, towards 3 reversed states. The one that was kept, by its r²SCAN+rVV10 top, began as the route across the cation planes, taken by single rows of oxygen. It has 9 high summits in PET-MAD, of which r²SCAN+rVV10 refined 1.", "barrier_meV_per_formula_unit": {"r²SCAN+rVV10": 29.2, "r²SCAN": 28.4, "PBEsol": 27.2, "LDA": 30.9, "HSE06": 30.9}, "PET-MAD": {"deepest_well_on_the_way_under_both_polar_states_meV_per_formula_unit": 34}, "r²SCAN+rVV10": {"barrier_eV_per_cell": 0.93, "barrier_over_the_lowest_uniform_one": 0.65, "rows_of_oxygen_at_the_top": {"under a fifth of the way": 0, "on their way": 3, "over four fifths of the way": 5}}, "top": {"r²SCAN+rVV10": {"a_b_c_A": [5.15, 4.95, 5.181], "angles_deg": [92.6, 90.2, 90.0], "volume_per_cation_site_A3": 32.99, "by_element": {"Lu": {"coordination": 6.4, "bond_A": 2.199, "bader_charge_e": 2.2}, "Hf": {"coordination": 6.5, "bond_A": 2.107, "bader_charge_e": 2.71}, "Zr": {"coordination": 6.6, "bond_A": 2.126, "bader_charge_e": 2.68}, "O": {"coordination": 3.3, "bond_A": 2.117, "bader_charge_e": -1.35}}, "mean_anion_shifts_from_fluorite_A": {"tetragonal_along_a": 0.298, "polar_along_c": 0.868, "antipolar_along_c": 0.864}, "mean_stress_in_the_plane_GPa": -9.0}, "gap_eV": {"r²SCAN+rVV10": 3.99, "HSE06": 5.16}}}, "changes": {"from": "Hf0.5Zr0.5O2 with Lu on 6.25% of the cation sites and compensating vacancies on 1.56% of the O sites, as a (001) film at 0% biaxial strain", "the barrier to uniform reversal by the tetragonal structure, in meV per formula unit": {"r²SCAN+rVV10": -1.8, "r²SCAN": -4.0, "PBEsol": -4.4, "LDA": -5.2, "HSE06": -3.4, "methods_agree_on_the_sign": "too close to tell"}, "the barrier to uniform reversal with the layers changing roles, in meV per formula unit": {"r²SCAN+rVV10": 2.5, "PBEsol": 1.2, "LDA": -2.1, "HSE06": 1.5, "methods_agree_on_the_sign": "no among these, but there is no value in r²SCAN", "note": "The other case's record lists a doubt on this."}, "the barrier to uniform reversal across the cation planes, in meV per formula unit": {"r²SCAN+rVV10": -18.4, "r²SCAN": -19.9, "PBEsol": -21.4, "LDA": -20.2, "HSE06": -25.4, "methods_agree_on_the_sign": "yes"}, "the barrier on the lowest free path found, in meV per formula unit": {"r²SCAN+rVV10": -4.3, "r²SCAN": -4.6, "PBEsol": -3.4, "LDA": -2.6, "HSE06": -3.8, "methods_agree_on_the_sign": "yes", "note": "The other case's record lists a doubt on this."}, "the polarisation that reverses by the tetragonal structure, in μC/cm²": {"r²SCAN+rVV10": 5.6, "r²SCAN": 6.0, "PBEsol": 5.4, "LDA": 4.5, "methods_agree_on_the_sign": "yes"}, "the polarisation that reverses across the cation planes, in μC/cm²": {"r²SCAN+rVV10": -0.9, "r²SCAN": -1.2, "PBEsol": -0.6, "LDA": 0.3, "methods_agree_on_the_sign": "too close to tell"}}, "r²SCAN+rVV10_structure_at_the_top_by_the_tetragonal_structure": {"cell_A": [[10.3, 0.0, 0.0], [0.0, 9.899, 0.0], [-0.045, -0.165, 10.296]], "fractional_positions": {"Lu": "0.9904 0.0072 0.0276; 0.2503 0.5091 0.2815", "Hf": "0.9889 0.0084 0.5299; 0.0048 0.2507 0.7782; 0.9919 0.5031 0.5254; 0.0135 0.7518 0.2749; 0.2374 0.2443 0.5297; 0.2374 0.7413 0.5288; 0.5127 0.2414 0.2841; 0.5028 0.2498 0.7789; 0.5111 0.5106 0.0141; 0.4910 0.5055 0.5237; 0.5091 0.7406 0.2761; 0.7569 0.0096 0.7791; 0.7357 0.2461 0.0334; 0.7382 0.2442 0.5330; 0.7418 0.7538 0.0279", "Zr": "0.0155 0.2475 0.2770; 0.9948 0.5090 0.0295; 0.0061 0.7483 0.7784; 0.2550 0.0023 0.2739; 0.2536 0.9996 0.7718; 0.2375 0.2373 0.0127; 0.2552 0.5051 0.7775; 0.2431 0.7490 0.0250; 0.4945 0.0030 0.0242; 0.4886 0.0051 0.5263; 0.5058 0.7517 0.7707; 0.7634 0.0070 0.2816; 0.7608 0.5046 0.2780; 0.7597 0.5085 0.7759; 0.7426 0.7470 0.5251", "O": "0.1429 0.1231 0.1480; 0.1074 0.1101 0.3966; 0.1380 0.1128 0.6455; 0.1109 0.1214 0.8935; 0.1168 0.3724 0.1335; 0.1577 0.3583 0.3919; 0.0845 0.3583 0.6304; 0.1560 0.3631 0.8773; 0.1405 0.6253 0.1428; 0.1052 0.6190 0.4010; 0.1410 0.6106 0.6476; 0.1090 0.6164 0.8960; 0.0993 0.8685 0.1405; 0.1714 0.8568 0.3800; 0.0862 0.8593 0.6276; 0.1577 0.8616 0.8806; 0.3889 0.1572 0.1448; 0.3584 0.1381 0.4024; 0.3887 0.1335 0.6533; 0.3575 0.1243 0.8960; 0.4147 0.3930 0.3677; 0.3404 0.3861 0.6322; 0.3985 0.3749 0.9076; 0.3962 0.6106 0.1484; 0.3651 0.6451 0.4074; 0.3899 0.6304 0.6524; 0.3632 0.6283 0.9008; 0.3421 0.8955 0.1221; 0.4210 0.8998 0.3639; 0.3397 0.8864 0.6240; 0.4054 0.8849 0.8766; 0.6385 0.1109 0.1510; 0.6121 0.1105 0.4037; 0.6368 0.1180 0.6538; 0.6043 0.1275 0.9010; 0.5767 0.3604 0.1328; 0.6674 0.3538 0.3795; 0.5852 0.3614 0.6332; 0.6535 0.3757 0.8895; 0.6494 0.6139 0.1416; 0.6080 0.6075 0.3930; 0.6408 0.6145 0.6420; 0.6123 0.6272 0.8910; 0.5818 0.8518 0.1247; 0.6661 0.8514 0.3712; 0.5880 0.8620 0.6280; 0.6548 0.8762 0.8880; 0.8837 0.1450 0.1561; 0.8613 0.1394 0.4067; 0.8882 0.1394 0.6522; 0.8519 0.1469 0.8984; 0.8416 0.3945 0.1210; 0.9158 0.3961 0.3701; 0.8361 0.3947 0.6229; 0.9117 0.3995 0.8724; 0.8948 0.6380 0.1534; 0.8588 0.6353 0.4024; 0.8914 0.6370 0.6508; 0.8590 0.6401 0.9037; 0.8380 0.8909 0.1312; 0.9170 0.8943 0.3768; 0.8326 0.9000 0.6203; 0.9042 0.8945 0.8659"}}, "notes_on_the_results": {"doubts": ["In PET-MAD the free path passes through a structure 34 meV per formula unit below both polar states. The barrier that is given counts from the start, and the climb out of that structure is larger."]}, "run_times": ["tighter r²SCAN+rVV10 relaxations of the phases in our DFT code, 6 runs (95 atoms): 58 to 176 s each on 8 vCPUs (AMD EPYC 9755, Intel Xeon).", "one route's r²SCAN+rVV10 relaxations and elastic bands in our DFT code, with starts and steps from PET-MAD, 3 runs (95 atoms): 738 to 1,105 s each on 8 vCPUs (AMD EPYC 9755).", "a search for paths with PET-MAD, and its r²SCAN+rVV10 saddles in our DFT code, 2 runs (95 atoms): 1,058 to 1,795 s each on 16 vCPUs (AMD EPYC 9755, Intel Xeon 6975P-C).", "r²SCAN+rVV10 single points in our DFT code, with a search for lower electronic states and Bader charges (95 atoms): 1,756 s on 8 vCPUs (AMD EPYC 9755).", "the phases, bands and saddle relaxed again in r²SCAN, in our DFT code, with steps from PET-MAD (95 atoms): 1,662 s on 8 vCPUs (AMD EPYC 9755).", "tighter r²SCAN relaxations of the phases in our DFT code (95 atoms): 390 s on 8 vCPUs (AMD EPYC 9755).", "r²SCAN single points in our DFT code, with a search for lower electronic states (95 atoms): 871 s on 8 vCPUs (AMD EPYC 9755).", "the phases, bands and saddle relaxed again in PBEsol, in our DFT code, with steps from PET-MAD (95 atoms): 1,935 s on 8 vCPUs (AMD EPYC 9755).", "tighter PBEsol relaxations of the phases in our DFT code (95 atoms): 203 s on 8 vCPUs (AMD EPYC 9755).", "PBEsol single points in our DFT code, with a search for lower electronic states (95 atoms): 307 s on 8 vCPUs (Intel Xeon 6975P-C).", "the phases, bands and saddle relaxed again in LDA, in our DFT code, with steps from PET-MAD (95 atoms): 1,541 s on 8 vCPUs (AMD EPYC 9755).", "tighter LDA relaxations of the phases in our DFT code (95 atoms): 223 s on 8 vCPUs (AMD EPYC 9755).", "LDA single points in our DFT code, with a search for lower electronic states (95 atoms): 186 s on 8 vCPUs (AMD EPYC 9755).", "HSE06 single points in our DFT code, with a search for lower electronic states (95 atoms): 77 s on one H100.", "r²SCAN+rVV10 single points in our DFT code, with a search for lower electronic states and Berry phases (95 atoms): 2,493 s on 8 vCPUs (AMD EPYC 9755).", "r²SCAN single points in our DFT code, with a search for lower electronic states and Berry phases (95 atoms): 2,570 s on 8 vCPUs (AMD EPYC 9755).", "PBEsol single points in our DFT code, with a search for lower electronic states and Berry phases (95 atoms): 901 s on 8 vCPUs (AMD EPYC 9755).", "LDA single points in our DFT code, with a search for lower electronic states and Berry phases (95 atoms): 528 s on 8 vCPUs (AMD EPYC 9755)."]}